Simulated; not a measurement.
{"formula": "Ni2VGe", "space_group": "P4/mmm", "property": "magnetic ground state among collinear orders", "method": {"name": "r²SCAN", "program": "dft", "known_error": "On metals of V to Ni other than oxides and halides in our tests, it told rightly whether a magnet has a net moment or is an antiferromagnet in 82 of 96, made strong magnets' net moments 14% too large on average, and gave moments to 13 of 22 that have no magnetic order. Its competing phases and elements may have used any of our builds. Put on one zero, their energies agreed within 0.13 meV per atom in nine of ten, but about one magnetic run in fifty ended in another state."}, "notes": ["The moments are spins alone, and a site's is that within a sphere whose radius is about 0.4 of its atom's shortest bond.", "Moments that are too large can reverse the polarisation's sign, as they do in iron.", "In our tests r²SCAN made most magnetic metals' net moments too large, a few by over half. A weak moment can be several times too large, and even a large one may not be real."], "caution": "Some of these results are doubtful; see the notes after them.", "values": {"magnetic_order": "ferromagnetic", "kind_of_order_is_decided_in_this_method": true, "net_moment_μB_per_formula_unit": 2.45, "magnetisation_T": 0.59, "site_moments_μB": {"Ni": 0.58, "V": 1.28, "Ge": -0.03}, "spin_polarisation_at_fermi_level_percent": -7, "list_of_orders": [{"order": "parallel spins", "energy_meV_per_magnetic_atom": 0}, {"order": "spins opposed in all of the V–V pairs at 3.57 Å and all at 3.69 Å (0.1 μB on Ni and 1.6 μB on V)", "energy_meV_per_magnetic_atom": 31}, {"order": "spins opposed in none of the Ni–V pairs at 2.57 Å, none of the Ni–Ni pairs at 3.57 Å, none of the V–V pairs at 3.57 Å, half of the Ni–Ni pairs at 3.69 Å and half of the V–V pairs at 3.69 Å (0.4 μB on only half of the Ni)", "energy_meV_per_magnetic_atom": 38}]}, "structure": {"cell": {"a": 3.685, "c": 3.572}, "sites": [["Ni", "2e", 0, 0.5, 0.5], ["V", "1a", 0, 0, 0], ["Ge", "1c", 0.5, 0.5, 0]], "relaxed_in": "r²SCAN", "starting_structure": "a calculated one from the Alexandria database"}, "ground_state": {"method": "r²SCAN", "program": "dft", "energy_above_hull_meV_per_atom": 103}, "notes_on_the_results": {"notes": ["By their coarse meshes of k-points, the list's energies can be several meV off.", "The polarisation is averaged over about 0.1 eV, and is negative since it favours the minority spin.", "This is the lowest state found from 11 collinear starts. The list's distances and energies, per Ni or V atom, are from rougher runs with fewer k-points, on the structure relaxed from parallel spins. With the two compared states relaxed and with the full k-points, the best other state (spins opposed in half of the Ni–V pairs at 2.57 Å, none of Ni–Ni at 3.57 Å, all of V–V at 3.57 Å, none of Ni–Ni at 3.69 Å and all of V–V at 3.69 Å) lies 11.1 meV per Ni or V atom higher. The list leaves out further states, from +51 up.", "The best other state has relaxed into a structure that differs from the ground state's by a strain of up to 2.1%. A start with parallel spins that is relaxed from there reaches no clearly lower form."]}}